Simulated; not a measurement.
{"formula": "Y2CoCu", "space_group": "P2_1/m", "property": "plasma frequency and Fermi velocity", "method": {"name": "r²SCAN", "program": "The DFT code and BoltzTraP2 26.3.1", "known_error": "In our tests on 28 metals, its plasma frequencies missed the measured ones by 13% in the median and were mostly too high, most of all in the magnets Fe and FeSn, at 1.7 and 2.6 times the measured."}, "notes": ["BoltzTraP2 interpolated the bands from 924 irreducible k-points. The sums over the Fermi surface are at 300 K, without spin–orbit coupling. The plasma frequency is Drude's, unscreened. All electrons are taken to have one mean free path λ, which isn't calculated. Correlations that make electrons heavier are left out.", "These are the figures of the magnetic order that is given, and can change much with that order.", "The remaining notes are on the crystal's structure and ground state.", "r²SCAN puts the magnetic metals Cr, Fe and Co too low in energy beside many of their compounds, so one that has been made can seem unstable, most of all where that element is among its competing phases.", "r²SCAN can give a metal moments that are too large, or that the real one lacks, and can choose the wrong order."], "caution": "The crystal's structure or ground state is in some doubt; see the notes after the results.", "values": {"plasma_frequency_eV": 2.17, "rms_fermi_velocity_1e5_m_per_s": 2.32, "resistivity_times_mean_free_path_1e-16_ohm_m2": 27.3, "lowest_plasma_frequency_eV": 1.91, "highest_plasma_frequency_eV": 2.3, "resistivity_times_mean_free_path_along_best_axis_1e-16_ohm_m2": 22.9, "resistivity_times_mean_free_path_along_worst_axis_1e-16_ohm_m2": 35.7}, "structure": {"cell": {"a": 5.779, "b": 3.957, "c": 7.934, "beta": 110.8}, "sites": [["Y", "2e", 0.2149, 0.25, 0.4353], ["Y", "2e", 0.2199, 0.25, 0.9239], ["Co", "2e", 0.6269, 0.25, 0.2808], ["Cu", "2e", 0.6387, 0.25, 0.7844]], "relaxed_in": "r²SCAN", "starting_structure": "a calculated one from the Alexandria database"}, "ground_state": {"method": "r²SCAN", "program": "dft", "energy_above_hull_meV_per_atom": 65, "magnetic_order": "antiferromagnetic"}, "notes_on_the_results": {"notes": ["The plasma frequency is 2.30 eV at 13° from [101], 2.28 along b and 1.91 at 6° from [10−1], with a root mean square of 2.17. On their own k-mesh, these sums have 0.71 states per eV and atom at the Fermi level.", "The resistivity times λ is 22.9 × 10⁻¹⁶ Ω m² along b, 26.1 at 24° from [101] and 35.7 at 4° from [10−1], with a harmonic mean of 27.3.", "The remaining notes are on the crystal's structure and ground state.", "Another structure of this formula, one built by analogy in space group Fm-3m, lies 11 meV per atom below the crystal."]}, "run_times": {"this_property": ["r²SCAN single point with band energies, 6 runs (8 atoms, 560 k-points, spin-polarised): from 56 s (bands at 126 k-points) to 92 s (bands at 320 k-points) on 16 vCPUs (AMD EPYC), summing to 7.1 min.", "BoltzTraP2, band interpolation and Boltzmann transport, 3 runs (8 atoms, 12 bands): from 6 s (126 irreducible k-points) to 10 s (924 irreducible k-points) on 4 vCPUs (AMD EPYC), summing to 23 s.", "Together these used 1.9 vCPU-hours."]}}